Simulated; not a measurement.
{"formula": "GdFeO3", "space_group": "Pnma", "property": "a calculation that gave no result", "of": "the optical frequencies, with the atoms that move in each", "method": {"name": "lattice dynamics at Γ, starting from the crystal as relaxed in BEEF-vdW", "program": "VASP 6.6.1", "in_general": "The harmonic frequencies at the zone centre of the primitive cell are calculated in the ground state's own method and magnetic order, for a metal or an insulator. They leave out the longitudinal shift, anharmonicity and the rest of the zone, so they can't show that a crystal is stable. Against 15 or more crystals' measurements, r²SCAN's and HSE06's highest frequency was typically 2 or 3% off, more if soft. Our DFT code gives the force constants, or VASP the forces on displaced atoms, from which our own scripts take them. The scripts impose the crystal's symmetry and the acoustic sum rule, and find the modes."}, "notes": ["Its times may leave out other runs that it had begun."], "structure": {"cell": {"a": 5.703, "b": 7.764, "c": 5.404}, "sites": [["Gd", "4c", 0.0659, 0.25, 0.483], ["Fe", "4a", 0, 0, 0], ["O", "4c", 0.4636, 0.25, 0.6059], ["O", "8d", 0.1966, 0.5548, 0.6967]], "relaxed_in": "BEEF-vdW", "starting_structure": "a measured one from the Crystallography Open Database"}, "notes_on_the_results": {"notes": ["VASP's energy converged, but its forces still moved by over 0.0005 eV/Å between restarts, which our script counted as an unconverged SCF. That test of ours is probably too strict here."]}, "run_times": {"this_calculation": ["VASP, BEEF-vdW forces in one displaced cell for Γ phonons, 2 runs (20 atoms, 96 k-points, spin-polarised): 2.6 to 2.8 h each on 16 vCPUs (AMD EPYC).", "VASP, BEEF-vdW forces in one displaced cell for Γ phonons, with its SCF unconverged (20 atoms, 96 k-points, spin-polarised): 3.2 h on 16 vCPUs (AMD EPYC).", "Together these used 136 vCPU-hours."]}}